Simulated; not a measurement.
{"series": "Guests as interstitials at the coincidence interface of NiAl(110) with Ta-terminated WC-type TaN(0001)", "what_changes": "the guest", "about": "These values are gathered from the members' own records, and the series may have further members that aren't given here. A pair of members is compared in the methods that have both. The methods disagree on it if two put it in opposite orders, each by more than any stated margin, and it's otherwise too close to tell if one is within that margin. Signs are counted likewise. A percentage is null where the mean size is within the margin. Agreement between methods doesn't show that they're right.", "quantities": [{"quantity": "segregation energy, in eV: the guest's lowest form at the interface less its lowest in the bulk, so negative where it's bound", "methods_and_checks": ["r²SCAN relaxations, from a learned potential's search, with the other methods as single points on those structures, scaled to their own lattices. They're at 0 K, with one guest in a small periodic cell. A guest is kept to its named sort of site, in the bulk too, though it may prefer another. In our tests on 6 cases at interfaces, twice the area moved the lowest segregation energy by 0.04 eV on average (8% of the mean size, and at most 0.11 eV), and the change in the work of separation by 0.07 eV on average (8% of the mean size, and at most 0.18 eV). Harder searches on other potentials found a form over 0.05 eV lower, in the bulk or at the interface, in none of 20 random cases, and on the faces in 4 of 20. None of those tests had a compound wire or SiO2. An added guest in a conducting compound has many forms. Too few measurements could be compared to pass or fail our segregation energies at interfaces. Against the only one, a loosely measured enthalpy at Al's interface with Al₂O₃, r²SCAN bound the guest too weakly, by 57% of the measured size."], "members": [{"member": "H as an interstitial", "r²SCAN": -0.89, "PBEsol": -0.83, "RPBE": -0.85}, {"member": "B as an interstitial", "r²SCAN": -3.33, "PBEsol": -3.28, "RPBE": -3.05}, {"member": "C as an interstitial", "r²SCAN": -3.01, "PBEsol": -2.99, "RPBE": -2.83}, {"member": "N as an interstitial", "r²SCAN": -2.81, "PBEsol": -2.8, "RPBE": -2.65}, {"member": "O as an interstitial", "r²SCAN": -2.54, "PBEsol": -2.49, "RPBE": -2.26}, {"member": "F as an interstitial", "r²SCAN": -1.49, "PBEsol": -1.41, "RPBE": -1.39}], "agreement": {"margin": 0.05, "all methods": {"on_each_member's_sign": {"agree": 6, "disagree": 0}, "on_each_pair's_order": {"agree": 15, "disagree": 0}}, "PBEsol against r²SCAN": {"on_each_member's_sign": {"agree": 6, "disagree": 0}, "on_each_pair's_order": {"agree": 15, "disagree": 0}, "mean_difference": 0.045, "mean_absolute_difference_as_percent_of_the_mean_size": 1.9, "mean_absolute_difference_in_changes_between_members_as_percent_of_their_mean_size": 2.8}, "RPBE against r²SCAN": {"on_each_member's_sign": {"agree": 6, "disagree": 0}, "on_each_pair's_order": {"agree": 15, "disagree": 0}, "mean_difference": 0.173, "mean_absolute_difference_as_percent_of_the_mean_size": 7.4, "mean_absolute_difference_in_changes_between_members_as_percent_of_their_mean_size": 10.3}}}, {"quantity": "change in the ideal work of separation, in eV for each guest, when the interface is parted into two free faces, with the guest on the face of the wire", "methods_and_checks": ["r²SCAN relaxations, from a learned potential's search, with the other methods as single points on those structures, scaled to their own lattices. They're at 0 K, with one guest in a small periodic cell. A guest is kept to its named sort of site, in the bulk too, though it may prefer another. In our tests on 6 cases at interfaces, twice the area moved the lowest segregation energy by 0.04 eV on average (8% of the mean size, and at most 0.11 eV), and the change in the work of separation by 0.07 eV on average (8% of the mean size, and at most 0.18 eV). Harder searches on other potentials found a form over 0.05 eV lower, in the bulk or at the interface, in none of 20 random cases, and on the faces in 4 of 20. None of those tests had a compound wire or SiO2. An added guest in a conducting compound has many forms. This sort missed its lab check, of the sign of a guest's effect on adhesion. With the guest in the lowest form that counted on either face, r²SCAN (in some cases r²SCAN+rVV10) had the right sign in 12 of 13 cases where it lowers a measured adhesion, and in 6 of 11 where it raises one (3 of 11 before we found values on oxides' faces unsound, and stopped counting them). With the guest kept on the wire's face those were 9 of 13 and 9 of 11. Most of the measurements are loose, and a bare face can be far more reactive than a real one."], "members": [{"member": "H as an interstitial", "note": "In r²SCAN, on the faces, the cell without the guest is magnetic, which may be an artefact. The clean NiAl parts more easily within itself, so this isn't where the joint would break, and its own atoms may also gain by staying on the other face.", "r²SCAN": -0.31, "PBEsol": -0.27, "RPBE": -0.22}, {"member": "B as an interstitial", "note": "In r²SCAN, on the faces, the cell without the guest is magnetic, which may be an artefact. The clean NiAl parts more easily within itself, so this isn't where the joint would break, and its own atoms may also gain by staying on the other face.", "r²SCAN": 0.99, "PBEsol": 1.11, "RPBE": 1.06}, {"member": "C as an interstitial", "note": "A form on the faces that relaxed about 0.8 eV lower isn't counted, since in it the guest has sunk into the other material, or displaced one of its atoms. In r²SCAN, on the faces, the cell without the guest is magnetic, which may be an artefact. The clean NiAl parts more easily within itself, so this isn't where the joint would break, and its own atoms may also gain by staying on the other face.", "r²SCAN": 0.88, "PBEsol": 1.04, "RPBE": 1.0}, {"member": "N as an interstitial", "note": "In r²SCAN, on the faces, the cell without the guest is magnetic, which may be an artefact. The clean NiAl parts more easily within itself, so this isn't where the joint would break, and its own atoms may also gain by staying on the other face.", "r²SCAN": 1.02, "PBEsol": 1.11, "RPBE": 1.03}, {"member": "O as an interstitial", "note": "In r²SCAN, on the faces, the cell without the guest is magnetic, which may be an artefact. The clean NiAl parts more easily within itself, so this isn't where the joint would break, and its own atoms may also gain by staying on the other face.", "r²SCAN": -0.14, "PBEsol": -0.03, "RPBE": -0.26}, {"member": "F as an interstitial", "note": "In r²SCAN, on the faces, the cell without the guest is magnetic, which may be an artefact. The clean NiAl parts more easily within itself, so this isn't where the joint would break, and its own atoms may also gain by staying on the other face.", "r²SCAN": -2.35, "PBEsol": -2.37, "RPBE": -2.43}], "agreement": {"margin": 0.05, "all methods": {"on_each_member's_sign": {"agree": 5, "disagree": 0, "too_close_to_tell": 1}, "on_each_pair's_order": {"agree": 12, "disagree": 0, "too_close_to_tell": 3}}, "PBEsol against r²SCAN": {"on_each_member's_sign": {"agree": 5, "disagree": 0, "too_close_to_tell": 1}, "on_each_pair's_order": {"agree": 14, "disagree": 0, "too_close_to_tell": 1}, "mean_difference": 0.0833, "mean_absolute_difference_as_percent_of_the_mean_size": 9.5, "mean_absolute_difference_in_changes_between_members_as_percent_of_their_mean_size": 5.3}, "RPBE against r²SCAN": {"on_each_member's_sign": {"agree": 6, "disagree": 0}, "on_each_pair's_order": {"agree": 12, "disagree": 0, "too_close_to_tell": 3}, "mean_difference": 0.015, "mean_absolute_difference_as_percent_of_the_mean_size": 8.6, "mean_absolute_difference_in_changes_between_members_as_percent_of_their_mean_size": 8.1}}}, {"quantity": "change in the ideal work of separation, in eV for each guest, when the interface is parted into two free faces, with the guest on the face of the other material", "methods_and_checks": ["r²SCAN relaxations, from a learned potential's search, with the other methods as single points on those structures, scaled to their own lattices. They're at 0 K, with one guest in a small periodic cell. A guest is kept to its named sort of site, in the bulk too, though it may prefer another. In our tests on 6 cases at interfaces, twice the area moved the lowest segregation energy by 0.04 eV on average (8% of the mean size, and at most 0.11 eV), and the change in the work of separation by 0.07 eV on average (8% of the mean size, and at most 0.18 eV). Harder searches on other potentials found a form over 0.05 eV lower, in the bulk or at the interface, in none of 20 random cases, and on the faces in 4 of 20. None of those tests had a compound wire or SiO2. An added guest in a conducting compound has many forms. This sort missed its lab check, of the sign of a guest's effect on adhesion. With the guest in the lowest form that counted on either face, r²SCAN (in some cases r²SCAN+rVV10) had the right sign in 12 of 13 cases where it lowers a measured adhesion, and in 6 of 11 where it raises one (3 of 11 before we found values on oxides' faces unsound, and stopped counting them). With the guest kept on the wire's face those were 9 of 13 and 9 of 11. Most of the measurements are loose, and a bare face can be far more reactive than a real one."], "members": [{"member": "H as an interstitial", "note": "In r²SCAN, on the faces, the cell without the guest is magnetic, which may be an artefact. The clean NiAl parts more easily within itself, so this isn't where the joint would break, and its own atoms may also gain by staying on the other face.", "r²SCAN": -1.35, "PBEsol": -1.21, "RPBE": -1.23}, {"member": "B as an interstitial", "note": "In r²SCAN, on the faces, the cell without the guest is magnetic, which may be an artefact. The clean NiAl parts more easily within itself, so this isn't where the joint would break, and its own atoms may also gain by staying on the other face.", "r²SCAN": 0.16, "PBEsol": 0.6, "RPBE": 0.25}, {"member": "C as an interstitial", "note": "A form on the faces that relaxed about 0.8 eV lower isn't counted, since in it the guest has sunk into the other material, or displaced one of its atoms. In r²SCAN, on the faces, the cell without the guest is magnetic, which may be an artefact. The clean NiAl parts more easily within itself, so this isn't where the joint would break, and its own atoms may also gain by staying on the other face.", "r²SCAN": -0.62, "PBEsol": -0.1, "RPBE": -0.52}, {"member": "N as an interstitial", "note": "In r²SCAN, on the faces, the cell without the guest is magnetic, which may be an artefact. The clean NiAl parts more easily within itself, so this isn't where the joint would break, and its own atoms may also gain by staying on the other face.", "r²SCAN": -1.54, "PBEsol": -1.29, "RPBE": -1.56}, {"member": "O as an interstitial", "note": "In r²SCAN, on the faces, the cell without the guest is magnetic, which may be an artefact. The clean NiAl parts more easily within itself, so this isn't where the joint would break, and its own atoms may also gain by staying on the other face.", "r²SCAN": -2.63, "PBEsol": -2.48, "RPBE": -2.59}, {"member": "F as an interstitial", "note": "In r²SCAN, on the faces, the cell without the guest is magnetic, which may be an artefact. The clean NiAl parts more easily within itself, so this isn't where the joint would break, and its own atoms may also gain by staying on the other face.", "r²SCAN": -3.83, "PBEsol": -3.73, "RPBE": -3.52}], "agreement": {"margin": 0.05, "all methods": {"on_each_member's_sign": {"agree": 6, "disagree": 0}, "on_each_pair's_order": {"agree": 15, "disagree": 0}}, "PBEsol against r²SCAN": {"on_each_member's_sign": {"agree": 6, "disagree": 0}, "on_each_pair's_order": {"agree": 15, "disagree": 0}, "mean_difference": 0.267, "mean_absolute_difference_as_percent_of_the_mean_size": 15.8, "mean_absolute_difference_in_changes_between_members_as_percent_of_their_mean_size": 11.8}, "RPBE against r²SCAN": {"on_each_member's_sign": {"agree": 6, "disagree": 0}, "on_each_pair's_order": {"agree": 15, "disagree": 0}, "mean_difference": 0.107, "mean_absolute_difference_as_percent_of_the_mean_size": 6.7, "mean_absolute_difference_in_changes_between_members_as_percent_of_their_mean_size": 7.3}}}]}